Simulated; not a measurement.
{"formula": "MnRuPtZn", "space_group": "F-43m", "property": "Mössbauer parameters", "of": {"nucleus": "99Ru"}, "method": {"name": "r²SCAN", "program": "dft", "known_error": "In our tests its isomer shifts missed 11 measured ones by 0.06 mm/s on average, of a range of 1.9."}, "notes": ["The parameters are for atoms at rest. Velocities are for the γ ray of 89.4 keV. The coupling is eQVzz, for the excited level's tabulated quadrupole moment Q of +231 mb (Stone, IAEA, INDC(NDS)-0833, 2021).", "The hyperfine field rests on the calculated magnetic order, leaves out its orbital and dipolar parts, which can be as large, and isn't given as a value. In our tests on two oxides, with parallel spins, it was 0.9 and 2.9 times the measured one.", "The isomer shift is against Ru metal, from the density at the nucleus by a straight line that is fitted to the measured shifts of 11 sites. Four of those are complex ions, which we calculated in salts of our own choice. We haven't compared this nucleus's calculated couplings with measured ones.", "Spin–orbit coupling is left out, which can move the gradients at and beside Pt. In our tests it moved some heavy elements' by next to nothing, and Bi's in Bi₂Se₃ by over half.", "The gradients are those of the magnetic state, whose order, uneven filling of the orbitals or slight distortion can give a site a gradient or an asymmetry that the structure's symmetry forbids.", "The remaining notes are on the crystal's structure and ground state.", "r²SCAN can give a metal moments that are too large, or that the real one lacks, and can choose the wrong order."], "values": {"sites": {"Ru": {"isomer_shift_mm_per_s": -0.51, "quadrupole_coupling_mm_per_s": -0.04, "Vzz_1e21_V_per_m2": -0.52, "asymmetry": 0, "Vzz_axis": "along ⟨111⟩ (along its bonds to Mn and Zn)", "contact_hyperfine_field_T": null}}}, "structure": {"cell": {"a": 6.042}, "sites": [["Mn", "4a", 0, 0, 0], ["Ru", "4c", 0.25, 0.25, 0.25], ["Pt", "4d", 0.75, 0.75, 0.75], ["Zn", "4b", 0.5, 0.5, 0.5]], "relaxed_in": "r²SCAN", "starting_structure": "a calculated one from the Alexandria database"}, "ground_state": {"method": "r²SCAN", "program": "dft", "energy_above_hull_meV_per_atom": 81, "magnetic_order": "antiferromagnetic"}, "notes_on_the_results": {"notes": ["At Ru the calculation gives a contact hyperfine field of size 4.2 T.", "By Löwdin's projections, Ru's d orbitals hold 7.72 electrons, and dxy + dx²−y² − (dxz + dyz)/2 − dz² is −0.01, with z along the axis of Vzz. These counts move charge from anions to cations, so they compare only between sites with like neighbours, and to about 0.03 electron. A positive imbalance makes Vzz more positive, but uneven p orbitals, which aren't counted, often outweigh it.", "The structure's symmetry would allow no gradient at Ru, but the magnetic order, or a distortion too slight to be shown, breaks that symmetry."]}, "run_times": {"this_property": ["r²SCAN single point with electric field gradients, 2 runs (8 atoms, spin-polarised): 46 s (4,000 k-points) and 65 s (1,728 k-points) on 16 vCPUs.", "r²SCAN single point (8 atoms, 864 k-points, spin-polarised): 98 s on 4 vCPUs (Intel Xeon).", "Together these used 36 vCPU-minutes."]}}